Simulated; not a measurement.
{"material": "amorphous SiO₂/largely crystalline HfO₂ with an oxide layer of 75% Mo and 25% Sc", "family": "dipole layers between amorphous silica and largely crystalline hafnia", "design": {"dopant": "Sc", "codopant": "Mo", "share": 75}, "added_cations_1e14_per_cm2": {"Mo": 5.44, "Sc": 1.81}, "method": "Learned potentials made this structure. NEP89 quenched the two films, and PET-MAD relaxed them, and then, with every mass set to 25 u, melted the middle of the stack at 5000 K, held it at 3200 K for 4.5 ps, cooled it to 1400 K in 9 ps and then to 100 K, and relaxed it. r²SCAN at 500 eV (PAW, Γ point, dipole correction) then relaxed it for up to 12 steps, towards 0.12 eV/Å. Atoms tagged 0 stayed where the potentials put them, and those tagged 2 moved as one body. The undoped stacks' and crystalline oxides' values were calculated beforehand in the DFT code, with the same PAW files. A threshold shift is the vacuum step of a blank, which is the same stack with a layer of HfO₂, less this stack's.", "check_against_measurements": "This method missed its check: for six elements, differences between mean shifts were 0.32 V off, where 0.25 was allowed and predicting no change gives 0.44. That supports a large change's direction, and not its size. The other quantities are unchecked. No measured shift was compared for Mo. Measured with Sc alone, in other stacks: −0.05 V for a whole film of its oxide, with fixed charge taken out (Adachi et al., ECS Transactions 11(4), 157, 2007).", "limits": "There is no silicon channel, gate metal or fixed charge, and the layer was put at the interface by hand. The potentials have no explicit long-range electrostatics. PET-MAD's energies favour large dipoles more than r²SCAN's do, so it probably exaggerates differences between layers. The slab's free faces can set its gap. The melt's height is fixed by an assumed volume for each oxide, which the added thickness mostly repeats.", "note": "This is one small glass. Its step scatters from glass to glass by 0.6 to 1.2 V, depending on the layer, so only the mean of many is a prediction. A state's shares are as the DFT code divides it among the atoms, and another division would give other shares.", "zero_of_the_shifts": "The blank only adds HfO₂ to HfO₂, which should shift nothing, yet its vacuum step lies 0.26 ± 0.05 V from that of the stack with no layer, for an unknown cause. So the zero of these shifts is unsure by about that much, and those from the blank were mostly more negative than the measured ones. This layer's mean shift is negative from the blank and positive from the stack with no layer, so the calculation doesn't show which way it moves a threshold.", "threshold_shift_of_all_cells_V": {"mean": -0.142, "standard_error": 0.07, "cells": 127, "mean_from_the_stack_with_no_layer": 0.121}, "r2SCAN": {"vacuum_step_hafnia_less_silica_eV": -1.088, "slab_gap_eV": 2.251, "highest_filled_state_shares": {"Si": 0.0, "O": 0.94, "Hf": 0.05, "Sc": 0.0, "Mo": 0.0}, "lowest_empty_state_shares": {"Si": 0.01, "O": 0.4, "Hf": 0.03, "Sc": 0.01, "Mo": 0.56}, "threshold_shift_V": -0.072, "largest_force_left_eV_per_angstrom": 0.082, "dopants": {"Mo": {"effective_coordination_number": 4.11, "oxygen_bond_angstrom": 1.789, "share_of_its_oxygens_on_Si": 0.15, "share_of_its_oxygens_on_Hf": 0.58}, "Sc": {"effective_coordination_number": 4.41, "oxygen_bond_angstrom": 2.039, "share_of_its_oxygens_on_Si": 0.1, "share_of_its_oxygens_on_Hf": 0.5}}, "Si_O_Si_bridges": 44, "oxygens_on_one_Si": 8, "O_O_bonds": 0}, "structure_from_the_learned_potentials": {"cell_angstrom": [10.5, 10.5, 31.0], "elements": "Si Si O O Si O Si O Si Si O O O O O O Si O O Si O O Si O O O O O Si O O O O Si O O Si Si O O Si O Si Si O O Si Si O O O O O O Si O O O O O O O Si O O Si O Si Si O O Si O O O O O O Hf O Hf O O O Hf O O O O O O O Hf O O Hf O O O Hf O Hf Hf Hf Hf O Hf O Hf Hf O Hf O O O O O Hf O O Hf Hf O O Hf Hf O O O O O O O O O Hf Hf O O O Hf O Hf Hf O O O O Sc Mo O O O O O O Mo O O Sc O O O Mo O O Mo O O O Mo Mo O", "tags": "01010000111000011101111001001111111001100001110001010110001110011110111022211112211121111122122211112122122121122121211221212111121112221121111211111111111111111111111111111", "positions_angstrom": [[4.026, 0.804, 6.342], [8.183, 2.565, 12.398], [7.85, 9.579, 5.496], [7.739, 6.915, 10.094], [6.425, 9.243, 6.253], [7.815, 1.216, 8.71], [9.622, 6.257, 6.171], [5.628, 2.714, 8.989], [4.906, 7.986, 11.156], [2.644, 2.638, 10.78], [0.462, 5.744, 11.884], [0.784, 2.546, 5.651], [5.471, 4.987, 5.702], [0.204, 5.222, 5.47], [9.85, 6.064, 7.79], [6.367, 8.403, 11.765], [6.695, 1.8, 9.771], [1.877, 9.904, 9.688], [6.724, 6.075, 7.763], [6.391, 6.46, 9.294], [10.189, 4.372, 9.802], [3.65, 3.848, 10.427], [0.061, 4.233, 11.37], [9.876, 7.841, 5.824], [8.093, 5.905, 5.661], [4.077, 9.391, 11.296], [2.8, 4.302, 5.59], [1.184, 4.244, 7.664], [7.833, 8.225, 11.072], [5.76, 0.622, 10.373], [1.473, 6.233, 9.512], [2.132, 2.016, 9.396], [7.01, 9.7, 14.566], [4.778, 4.05, 9.274], [5.81, 5.094, 9.919], [3.598, 0.368, 7.875], [8.024, 10.09, 8.619], [0.953, 6.93, 10.898], [4.289, 6.735, 11.938], [4.524, 2.376, 6.186], [1.084, 0.961, 5.954], [5.212, 10.276, 5.869], [9.383, 9.387, 6.066], [10.274, 0.544, 13.133], [9.348, 3.713, 12.274], [3.439, 1.464, 11.568], [1.238, 4.073, 6.052], [2.177, 0.593, 8.664], [4.113, 4.438, 7.843], [5.414, 0.544, 12.934], [6.049, 7.687, 5.855], [5.229, 7.579, 9.59], [2.629, 0.649, 5.473], [8.16, 9.514, 10.125], [5.641, 0.033, 14.435], [6.734, 9.429, 7.856], [9.28, 9.691, 7.671], [1.032, 0.646, 7.542], [8.936, 1.115, 12.452], [1.352, 3.247, 11.555], [10.472, 8.182, 10.417], [10.432, 10.447, 5.372], [4.257, 4.004, 6.285], [0.541, 1.848, 13.808], [7.364, 2.606, 11.0], [1.125, 9.264, 10.945], [0.709, 10.427, 11.964], [0.467, 5.274, 8.684], [4.665, 0.377, 11.529], [8.74, 8.052, 12.409], [1.953, 7.997, 11.624], [6.55, 6.152, 6.168], [5.473, 9.844, 24.816], [7.939, 8.425, 23.473], [2.923, 9.968, 24.929], [9.262, 2.921, 21.553], [7.184, 6.522, 21.376], [0.15, 1.144, 22.876], [9.528, 1.062, 20.929], [10.446, 9.996, 24.972], [9.775, 1.421, 24.619], [7.333, 2.757, 13.734], [0.2, 8.263, 22.9], [4.308, 4.414, 19.455], [9.542, 4.759, 24.486], [4.122, 7.706, 17.137], [6.368, 5.945, 17.724], [2.836, 1.056, 18.528], [5.375, 5.15, 22.808], [0.113, 4.941, 22.791], [3.034, 6.625, 24.856], [7.963, 4.573, 23.302], [2.644, 1.094, 20.632], [0.538, 3.084, 24.765], [8.408, 6.451, 24.947], [6.694, 10.029, 23.246], [2.186, 2.012, 15.978], [6.396, 3.252, 21.424], [4.383, 1.916, 20.205], [0.545, 4.877, 17.782], [5.503, 1.369, 23.01], [0.713, 8.245, 20.426], [4.178, 8.307, 24.367], [1.868, 3.08, 23.24], [4.158, 2.733, 18.317], [2.691, 8.334, 22.953], [1.579, 10.031, 23.322], [5.767, 1.367, 15.344], [4.23, 1.121, 24.62], [8.502, 8.528, 14.285], [9.506, 7.002, 20.508], [9.6, 8.1, 24.524], [0.348, 6.511, 24.828], [5.367, 8.306, 22.63], [2.768, 4.872, 23.012], [9.947, 3.018, 17.688], [5.756, 1.811, 25.628], [2.434, 5.065, 20.156], [5.799, 8.394, 19.806], [8.625, 3.031, 25.328], [6.904, 6.399, 23.429], [9.277, 4.844, 21.092], [8.014, 0.941, 23.898], [7.564, 7.05, 15.445], [4.297, 5.008, 24.521], [5.83, 4.969, 20.766], [9.959, 9.942, 14.251], [1.531, 6.55, 21.219], [7.409, 3.683, 16.322], [3.454, 3.085, 24.69], [8.24, 1.566, 19.502], [2.163, 3.072, 21.186], [1.464, 9.992, 21.296], [5.526, 6.837, 24.803], [2.708, 1.216, 23.098], [1.661, 6.535, 23.258], [7.967, 3.162, 18.309], [4.104, 10.104, 21.24], [5.986, 4.364, 25.307], [9.803, 7.99, 15.913], [7.918, 8.304, 20.366], [4.135, 6.416, 20.906], [1.022, 1.752, 17.894], [6.815, 2.878, 24.388], [2.647, 6.761, 14.784], [9.165, 5.641, 17.459], [7.274, 10.252, 21.295], [2.835, 3.848, 13.843], [6.251, 1.534, 20.59], [3.824, 7.96, 15.497], [2.845, 8.392, 19.819], [7.751, 4.591, 19.667], [0.602, 8.544, 18.353], [6.13, 2.379, 18.471], [5.13, 7.137, 14.636], [4.344, 9.713, 14.943], [6.087, 3.22, 15.225], [0.753, 4.338, 15.636], [5.488, 4.47, 14.138], [4.005, 5.778, 13.572], [9.538, 9.508, 20.45], [2.096, 3.522, 18.175], [4.714, 3.408, 16.41], [1.569, 3.065, 14.734], [10.426, 0.316, 16.901], [0.61, 1.356, 19.781], [4.324, 8.338, 20.774], [1.884, 6.074, 18.528], [0.227, 4.596, 19.791], [1.992, 9.111, 15.947], [7.761, 6.741, 17.189], [0.44, 9.118, 16.699], [7.988, 8.155, 18.312]]}, "structure_after_r2SCAN": {"cell_angstrom": [10.5, 10.5, 31.0], "elements": "Si Si O O Si O Si O Si Si O O O O O O Si O O Si O O Si O O O O O Si O O O O Si O O Si Si O O Si O Si Si O O Si Si O O O O O O Si O O O O O O O Si O O Si O Si Si O O Si O O O O O O Hf O Hf O O O Hf O O O O O O O Hf O O Hf O O O Hf O Hf Hf Hf Hf O Hf O Hf Hf O Hf O O O O O Hf O O Hf Hf O O Hf Hf O O O O O O O O O Hf Hf O O O Hf O Hf Hf O O O O Sc Mo O O O O O O Mo O O Sc O O O Mo O O Mo O O O Mo Mo O", "tags": "01010000111000011101111001001111111001100001110001010110001110011110111022211112211121111122122211112122122121122121211221212111121112221121111211111111111111111111111111111", "positions_angstrom": [[4.026, 0.804, 6.342], [8.371, 2.513, 12.321], [7.85, 9.579, 5.496], [7.758, 6.92, 10.112], [6.425, 9.243, 6.253], [7.815, 1.216, 8.71], [9.622, 6.257, 6.171], [5.628, 2.714, 8.989], [4.969, 8.018, 11.178], [2.687, 2.641, 10.8], [0.543, 5.764, 11.889], [0.784, 2.546, 5.651], [5.471, 4.987, 5.702], [0.204, 5.222, 5.47], [9.85, 6.064, 7.79], [6.425, 8.477, 11.749], [6.716, 1.816, 9.777], [1.952, 9.857, 9.645], [6.724, 6.075, 7.763], [6.412, 6.473, 9.3], [10.235, 4.372, 9.827], [3.658, 3.862, 10.405], [0.128, 4.262, 11.392], [9.876, 7.841, 5.824], [8.093, 5.905, 5.661], [4.13, 9.42, 11.36], [2.8, 4.302, 5.59], [1.184, 4.244, 7.664], [7.885, 8.24, 11.082], [5.805, 0.644, 10.42], [1.486, 6.242, 9.48], [2.118, 1.987, 9.45], [7.226, 9.77, 14.54], [4.792, 4.059, 9.265], [5.827, 5.1, 9.91], [3.598, 0.368, 7.875], [8.024, 10.09, 8.619], [1.035, 6.929, 10.888], [4.437, 6.732, 11.969], [4.524, 2.376, 6.186], [1.084, 0.961, 5.954], [5.212, 10.276, 5.869], [9.383, 9.387, 6.066], [10.537, 0.609, 13.076], [9.394, 3.786, 12.288], [3.514, 1.503, 11.602], [1.238, 4.073, 6.052], [2.177, 0.593, 8.664], [4.113, 4.438, 7.843], [5.46, 0.584, 13.011], [6.049, 7.687, 5.855], [5.258, 7.6, 9.604], [2.629, 0.649, 5.473], [8.214, 9.514, 10.116], [5.835, 0.09, 14.494], [6.734, 9.429, 7.856], [9.28, 9.691, 7.671], [1.032, 0.646, 7.542], [9.316, 1.192, 12.205], [1.417, 3.274, 11.603], [10.567, 8.22, 10.511], [10.432, 10.447, 5.372], [4.257, 4.004, 6.285], [0.814, 1.87, 13.813], [7.442, 2.6, 10.994], [1.308, 9.239, 10.965], [1.052, 10.401, 12.033], [0.467, 5.274, 8.684], [4.729, 0.403, 11.597], [8.784, 8.059, 12.43], [2.127, 7.928, 11.56], [6.55, 6.152, 6.168], [6.074, 9.849, 24.828], [8.539, 8.43, 23.486], [3.524, 9.973, 24.941], [9.963, 2.911, 21.571], [7.691, 6.546, 21.374], [0.778, 1.169, 22.911], [10.333, 1.083, 20.901], [11.047, 10.001, 24.984], [10.375, 1.426, 24.632], [7.607, 2.467, 13.718], [0.805, 8.266, 22.903], [4.921, 4.36, 19.511], [10.142, 4.764, 24.499], [5.03, 7.578, 17.085], [7.098, 5.774, 17.882], [3.517, 1.06, 18.478], [5.984, 5.128, 22.823], [0.74, 4.941, 22.819], [3.635, 6.63, 24.869], [8.563, 4.578, 23.315], [3.29, 1.105, 20.61], [1.139, 3.089, 24.778], [9.008, 6.456, 24.959], [7.295, 10.034, 23.258], [2.734, 1.96, 15.797], [7.046, 3.243, 21.424], [5.037, 1.881, 20.205], [1.226, 4.852, 17.727], [6.103, 1.374, 23.023], [1.219, 8.256, 20.556], [4.778, 8.312, 24.38], [2.468, 3.085, 23.252], [4.821, 2.731, 18.319], [3.291, 8.34, 22.966], [2.18, 10.036, 23.335], [5.972, 1.404, 15.433], [4.83, 1.126, 24.632], [8.715, 8.6, 14.3], [10.04, 7.009, 20.635], [10.2, 8.105, 24.536], [0.948, 6.516, 24.84], [5.928, 8.301, 22.649], [3.369, 4.878, 23.025], [10.607, 2.982, 17.673], [6.356, 1.816, 25.64], [3.072, 5.1, 20.172], [6.286, 8.385, 19.798], [9.226, 3.036, 25.34], [7.504, 6.404, 23.442], [9.986, 4.816, 21.066], [8.614, 0.946, 23.91], [7.952, 7.089, 15.561], [4.898, 5.013, 24.534], [6.452, 4.95, 20.781], [10.077, 10.049, 14.172], [2.106, 6.55, 21.23], [8.028, 3.516, 16.271], [4.054, 3.09, 24.703], [8.914, 1.553, 19.558], [2.789, 3.066, 21.185], [1.98, 10.067, 21.306], [6.127, 6.842, 24.816], [3.308, 1.222, 23.111], [2.262, 6.54, 23.271], [8.629, 3.108, 18.307], [4.647, 10.093, 21.269], [6.586, 4.369, 25.32], [10.164, 8.107, 15.905], [8.42, 8.311, 20.422], [4.716, 6.394, 20.91], [1.727, 1.734, 17.77], [7.416, 2.883, 24.401], [3.308, 6.484, 14.977], [9.86, 5.71, 17.379], [7.69, 10.155, 21.284], [3.334, 3.77, 13.683], [6.915, 1.517, 20.582], [4.415, 7.838, 15.536], [3.359, 8.392, 19.852], [8.47, 4.523, 19.69], [0.965, 8.372, 18.478], [6.788, 2.343, 18.46], [5.645, 7.233, 14.421], [4.622, 9.672, 15.056], [6.599, 3.202, 15.253], [1.319, 4.294, 15.551], [6.136, 4.526, 14.181], [4.532, 5.688, 13.577], [10.04, 9.531, 20.572], [2.76, 3.482, 18.015], [5.312, 3.57, 16.476], [2.047, 3.02, 14.595], [11.147, 0.211, 16.882], [1.313, 1.379, 19.677], [4.846, 8.331, 20.807], [2.589, 6.013, 18.484], [0.91, 4.601, 19.742], [2.482, 8.682, 16.119], [8.363, 6.718, 17.255], [0.93, 8.958, 16.816], [8.537, 8.13, 18.378]]}, "run_times": ["melt and quench of 2 cells with the learned potential PET-MAD, 64 runs (173 atoms): 3,276 to 6,754 s each on 4 vCPUs (AMD EPYC).", "r²SCAN relaxation, 128 runs (173 atoms): 110 to 1,056 s each on 16 vCPUs (AMD EPYC, Intel Xeon).", "HSE06 single point, 4 runs (173 atoms): 512 to 878 s each on 16 vCPUs (AMD EPYC, Intel Xeon)."]}